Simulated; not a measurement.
{"formula": "DyPtSi", "space_group": "Pnma", "property": "electric field gradients and quadrupole couplings", "method": {"name": "r²SCAN", "program": "our DFT code", "known_error": "These runs use's own PAW data, which differ from the ground state's."}, "notes": ["The gradients are for atoms at rest. Vzz is the tensor's principal value of largest size.", "Spin–orbit coupling is left out, which can move the gradients at and beside Pt. In our tests it moved some heavy elements' by next to nothing, and Bi's in Bi₂Se₃ by over half.", "We haven't compared a gradient at Pt with measurement, so the known error doesn't cover it.", "In our tests on five metals of lanthanides with 4f in the core, each relaxed in both codes, our DFT code's and VASP's gradients at atoms other than the lanthanide and Pt differed by up to a quarter, and small ones and their asymmetries by more.", "The remaining notes are on the crystal's structure and ground state.", "A real form can lie above another if it is made at high pressure or temperature. DFT can also misrank two forms, as r²SCAN puts rutile above anatase, and hcp Co above bcc.", "Dy is calculated as trivalent, with its 4f electrons held in the core, so their moment and levels are left out. Its PAW file is pslibrary's, regenerated with an added f projector that was set by agreement with VASP.", "The ground state's values with spin–orbit coupling are our DFT code's without it, plus the changes that VASP finds in r²SCAN, since our DFT code can't add it with our PAW files that hold 4f electrons in the core."], "caution": "Some of these results are doubtful; see the notes after them.", "values": {"sites": {"Dy": {"Vzz_1e21_V_per_m2": null}, "Pt": {"Vzz_1e21_V_per_m2": 15.9, "asymmetry": 0.3, "Vzz_axis": "towards a neighbouring Si"}, "Si": {"Vzz_1e21_V_per_m2": 2.61, "asymmetry": 0.11}}}, "structure": {"cell": {"a": 7, "b": 4.27, "c": 7.426}, "sites": [["Dy", "4c", -0.0039, 0.25, 0.2011], ["Pt", "4c", 0.1998, 0.25, 0.585], ["Si", "4c", 0.3136, 0.25, 0.9122]], "relaxed_in": "r²SCAN", "starting_structure": "a measured one from the Crystallography Open Database"}, "ground_state": {"method": "r²SCAN", "program": "our DFT code", "energy_above_hull_meV_per_atom": 9, "magnetic_order_without_4f_moments": "none"}, "notes_on_the_results": {"notes": ["In 10²¹ V/m², Vzz comes out as +1.85 (asymmetry 0.16) at Dy. That isn't given as a value, since the 4f electrons are frozen as a round shell, which leaves out their own gradient.", "By Löwdin's projections in our DFT code, Pt's d orbitals hold 8.92 electrons, and dxy + dx²−y² − (dxz + dyz)/2 − dz² is −0.04, with z along the axis of Vzz. These counts move charge from anions to cations, so they compare only between sites with like neighbours, and to about 0.03 electron. A positive imbalance makes Vzz more positive, but uneven p orbitals, which aren't counted, often outweigh it.", "The gradient at Pt is what is left of large parts that cancel.", "At Si, a coarser mesh of k-points may change the gradient by up to a quarter, or by 0.04 × 10²¹ V/m² where it is small.", "The remaining notes are on the crystal's structure and ground state.", "The crystal lies 9 meV per atom above another structure of this formula, one from Alexandria in space group Imm2."]}, "run_times": {"this_property": ["Our DFT code, r²SCAN single point with electric field gradients (12 atoms, 840 k-points): 75 s on 4 vCPUs (Intel Xeon).", "Our DFT code, r²SCAN single point with electric field gradients on a coarser k-mesh as a check (12 atoms, 400 k-points): 74 s on 4 vCPUs (Intel Xeon).", "Our DFT code, r²SCAN single point (12 atoms, 400 k-points): 12 s on 16 vCPUs (AMD EPYC).", "Together these used 13 vCPU-minutes."]}}